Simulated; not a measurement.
{"formula": "Ti2Pd2Sn", "space_group": "Cmcm", "property": "orbital make-up of the electronic states", "method": {"name": "r²SCAN, with Löwdin's projections of the states", "program": "our DFT code", "known_error": "In our tests on 61 crystals, our DFT code and VASP agreed within 0.05 eV on a centre and 1 point on a share nine times in ten, but another choice of orbitals often changes a share by 10 to 60% of itself, and typically moves a centre by 0.1 eV, or by 0.3 for an early metal's d and 0.7 for a metal's p."}, "notes": ["Our DFT code projects the states on free atoms' orbitals, made orthogonal by Löwdin's method, and our own script averages over energy, so counts and shares are approximate.", "A shell's centre is the mean energy of the middle 80% of its filled states, over all its element's atoms, and its marks are the means around their 10% and 90% points. Its count includes its share of the bonds, so a formally empty shell has one too.", "Energies are from the Fermi level, and states are counted down to −12 eV, or −17 for Ti 3d, Sn 5s and Sn 5p. A shell may have gaps between its marks, so its centre is a mean and needn't be a level. Weight in a distant band can pull a mark far out, and the centre too.", "Densities of states are of both spins, and are converged to about 5%, except beside narrow peaks and in dips. Those at the Fermi level are averaged over about 0.1 eV, so beside a steep edge they take in its tail.", "The rest of the states lies in shells that aren't named, such as most elements' outer s, or in no orbital, as between the atoms. Most metals' empty p shells aren't projected on, so their neighbours' counts and shares take in part of that weight.", "These states are calculated without spin–orbit coupling, which would split Sn 5p.", "The remaining notes are on the crystal's structure and ground state.", "r²SCAN can give a metal moments that are too large, or that the real one lacks, and can choose the wrong order."], "values": {"filled_shells": {"Ti 3d": {"electrons_per_atom": 2.9, "centre_eV": -1.77, "lower_mark_eV": -4.5, "upper_mark_eV": -0.3}, "Pd 4d": {"electrons_per_atom": 9.2, "centre_eV": -3.6, "lower_mark_eV": -4.9, "upper_mark_eV": -2.0}, "Sn 5s": {"electrons_per_atom": 1.4, "centre_eV": -8.11, "lower_mark_eV": -9.5, "upper_mark_eV": -2.4}, "Sn 5p": {"electrons_per_atom": 3.0, "centre_eV": -3.5, "lower_mark_eV": -5.7, "upper_mark_eV": -0.8}}, "states_at_the_fermi_level_per_eV_per_atom": 0.5, "mean_states_per_eV_per_atom_in_ranges_from_the_fermi_level": {"−1.5 to 0 eV": 0.73, "−0.3 to 0 eV": 0.64, "0 to 0.3 eV": 0.48, "0 to 1.5 eV": 0.87}, "shares_at_the_fermi_level_percent": {"Ti 3d": 64, "Pd 4d": 14, "Sn 5p": 11, "Sn 5s": 1, "the rest": 10}, "states_at_the_fermi_level_per_eV_per_atom_of_its_element": {"Ti 3d": 0.8, "Pd 4d": 0.18, "Sn 5s": 0.023, "Sn 5p": 0.28}}, "structure": {"cell": {"a": 3.931, "b": 20.402, "c": 4.146}, "sites": [["Ti", "4c", 0, 0.0454, 0.25], ["Ti", "4c", 0, 0.2501, 0.25], ["Pd", "4c", 0, 0.4545, 0.25], ["Pd", "4c", 0, 0.6492, 0.25], ["Sn", "4c", 0, 0.8547, 0.25]], "relaxed_in": "r²SCAN", "starting_structure": "a calculated one from the Alexandria database"}, "ground_state": {"method": "r²SCAN", "program": "our DFT code", "energy_above_hull_meV_per_atom": 58, "magnetic_order": "ferromagnetic"}, "notes_on_the_results": {"notes": ["Within 1.5 eV of the Fermi level the density of states, per eV and atom and averaged over about 0.1 eV, is highest (1.20) at +1.10 eV. Within 1.5 eV of the Fermi level it is lowest (0.47) at +0.10 eV."]}, "run_times": {"this_property": ["Our DFT code, r²SCAN single point with density of states (10 atoms, 9×9×9 k-mesh, 4,624-point k-mesh for the density of states, spin-polarised): 2.8 min on 16 vCPUs (Intel Xeon)."]}}